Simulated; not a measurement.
{"material": "amorphous SiO₂/largely crystalline HfO₂ with an oxide layer of 75% V and 25% La", "family": "dipole layers between amorphous silica and largely crystalline hafnia", "design": {"dopant": "La", "codopant": "V", "share": 75}, "added_cations_1e14_per_cm2": {"La": 1.81, "V": 5.44}, "method": "Learned potentials made this structure. NEP89 quenched the two films, and PET-MAD relaxed them, and then, with every mass set to 25 u, melted the middle of the stack at 5000 K, held it at 3200 K for 4.5 ps, cooled it to 1400 K in 9 ps and then to 100 K, and relaxed it. r²SCAN at 500 eV (PAW, Γ point, dipole correction) then relaxed it for up to 12 steps, towards 0.12 eV/Å. Atoms tagged 0 stayed where the potentials put them, and those tagged 2 moved as one body. The undoped stacks' and crystalline oxides' values were calculated beforehand in the DFT code, with the same PAW files. A threshold shift is the vacuum step of a blank, which is the same stack with a layer of HfO₂, less this stack's.", "check_against_measurements": "This method missed its check: for six elements, differences between mean shifts were 0.32 V off, where 0.25 was allowed and predicting no change gives 0.44. That supports a large change's direction, and not its size. The other quantities are unchecked. No measured shift was compared for V.", "limits": "There is no silicon channel, gate metal or fixed charge, and the layer was put at the interface by hand. The potentials have no explicit long-range electrostatics. PET-MAD's energies favour large dipoles more than r²SCAN's do, so it probably exaggerates differences between layers. The slab's free faces can set its gap. The melt's height is fixed by an assumed volume for each oxide, which the added thickness mostly repeats.", "note": "This is one small glass. Its step scatters from glass to glass by 0.6 to 1.2 V, depending on the layer, so only the mean of many is a prediction. A state's shares are as the DFT code divides it among the atoms, and another division would give other shares.", "zero_of_the_shifts": "The blank only adds HfO₂ to HfO₂, which should shift nothing, yet its vacuum step lies 0.26 ± 0.05 V from that of the stack with no layer, for an unknown cause. So the zero of these shifts is unsure by about that much, and those from the blank were mostly more negative than the measured ones.", "threshold_shift_of_all_cells_V": {"mean": -0.343, "standard_error": 0.073, "cells": 127, "mean_from_the_stack_with_no_layer": -0.077}, "r2SCAN": {"vacuum_step_hafnia_less_silica_eV": -0.662, "slab_gap_eV": 2.208, "highest_filled_state_shares": {"Si": 0.0, "O": 0.93, "Hf": 0.05, "V": 0.02, "La": 0.0}, "lowest_empty_state_shares": {"Si": 0.0, "O": 0.26, "Hf": 0.03, "V": 0.71, "La": 0.0}, "threshold_shift_V": -1.359, "largest_force_left_eV_per_angstrom": 0.083, "dopants": {"La": {"effective_coordination_number": 4.09, "oxygen_bond_angstrom": 2.361, "share_of_its_oxygens_on_Si": 0.11, "share_of_its_oxygens_on_Hf": 0.11}, "V": {"effective_coordination_number": 3.88, "oxygen_bond_angstrom": 1.724, "share_of_its_oxygens_on_Si": 0.12, "share_of_its_oxygens_on_Hf": 0.54}}, "Si_O_Si_bridges": 46, "oxygens_on_one_Si": 4, "O_O_bonds": 0}, "structure_from_the_learned_potentials": {"cell_angstrom": [10.5, 10.5, 30.0], "elements": "Si O O Si O O Si O O O O O O O O O O O Si Si O Si O O O O Si Si O O Si O O Si Si O Si O Si Si O O O O Si Si O O O O O O O Si Si O O O Si Si Si O O Si O O O Si O O O Si O Hf Hf O Hf O O O Hf O O Hf O O O O O O Hf Hf Hf O O O O Hf O Hf Hf O O Hf Hf O O Hf O Hf Hf O Hf O Hf O Hf O O O O O Hf O O Hf O O O Hf O O O O O O O O O O O Hf O Hf V O O La O O O V O V O O O O O La O V O V O O O O O V", "tags": "11011001011100100110111101100100010001010000011110010010001101101000101011122212211221222112121122221112122112222112111122112212112121122122111211111111111111111111111111", "positions_angstrom": [[5.29, 9.643, 11.086], [3.666, 6.835, 9.752], [6.627, 9.704, 5.5], [9.214, 2.442, 11.803], [7.841, 6.057, 12.501], [6.718, 4.893, 7.694], [4.509, 2.993, 8.407], [5.881, 2.927, 9.253], [7.6, 8.615, 7.792], [9.814, 3.04, 10.425], [5.391, 5.867, 11.552], [5.662, 0.178, 12.253], [5.556, 5.339, 5.356], [1.045, 4.351, 6.017], [4.088, 9.968, 10.048], [8.348, 3.036, 8.357], [1.243, 9.675, 5.631], [7.48, 4.616, 10.334], [1.199, 6.202, 11.256], [0.204, 8.68, 6.407], [4.767, 8.258, 11.814], [6.645, 1.339, 12.871], [2.084, 0.42, 12.786], [0.839, 7.454, 10.272], [4.457, 6.346, 7.476], [7.357, 0.864, 14.243], [4.088, 6.845, 11.303], [7.862, 9.688, 6.576], [9.864, 2.401, 6.32], [1.297, 4.794, 10.433], [4.021, 10.445, 8.516], [7.293, 3.114, 5.909], [2.915, 6.08, 5.383], [0.85, 3.286, 9.966], [3.371, 5.82, 8.539], [4.822, 3.277, 6.827], [7.117, 3.914, 8.937], [9.122, 8.857, 9.979], [1.555, 5.878, 6.273], [6.969, 5.93, 11.106], [3.652, 4.265, 8.956], [3.831, 10.454, 5.396], [1.917, 5.953, 7.854], [3.85, 1.557, 8.606], [6.113, 4.17, 6.355], [1.169, 0.794, 11.534], [6.603, 9.542, 10.145], [0.017, 6.028, 12.354], [5.724, 2.65, 13.121], [1.891, 1.73, 6.249], [5.171, 9.845, 7.535], [1.709, 2.116, 10.703], [8.015, 0.734, 7.065], [0.844, 2.901, 6.753], [9.245, 5.306, 13.064], [9.223, 9.119, 5.899], [2.683, 10.059, 7.681], [0.941, 3.118, 8.367], [0.214, 8.839, 9.654], [7.644, 8.539, 9.426], [2.395, 0.167, 6.194], [2.661, 6.476, 12.005], [9.309, 5.441, 14.662], [8.362, 2.306, 6.886], [0.882, 10.102, 10.431], [4.749, 7.971, 5.477], [0.517, 7.113, 6.015], [4.431, 6.442, 5.862], [7.201, 7.095, 10.021], [0.293, 8.938, 8.014], [7.75, 1.762, 11.738], [5.069, 9.499, 5.936], [1.207, 5.289, 16.217], [8.927, 0.574, 19.024], [3.736, 7.349, 19.426], [3.649, 9.152, 22.824], [4.766, 7.403, 23.113], [6.131, 0.4, 24.585], [10.157, 7.597, 20.988], [3.648, 5.657, 22.825], [4.764, 0.402, 23.11], [2.293, 7.012, 20.948], [4.952, 5.773, 19.185], [7.43, 9.146, 24.214], [3.649, 2.154, 22.823], [8.19, 5.854, 19.809], [8.899, 5.649, 22.825], [6.176, 2.146, 22.627], [8.574, 0.396, 24.636], [9.146, 3.727, 12.781], [1.327, 6.909, 17.426], [2.181, 9.15, 24.218], [9.158, 7.476, 19.152], [3.325, 3.904, 24.637], [2.243, 4.091, 20.742], [4.965, 3.854, 20.912], [8.574, 3.895, 24.634], [4.764, 3.905, 23.111], [8.579, 7.398, 24.642], [7.426, 2.146, 24.211], [3.701, 0.617, 19.049], [4.617, 9.22, 19.158], [4.959, 0.504, 20.95], [2.178, 2.153, 24.213], [3.754, 3.948, 19.167], [0.882, 3.903, 24.587], [8.901, 9.146, 22.824], [0.923, 9.201, 20.497], [4.264, 4.284, 17.21], [10.018, 7.398, 23.116], [10.014, 3.898, 23.111], [0.93, 9.141, 22.634], [7.429, 5.647, 24.214], [10.268, 0.48, 20.978], [6.149, 9.264, 20.516], [3.33, 7.405, 24.644], [1.068, 2.157, 20.466], [0.206, 5.755, 19.271], [7.773, 2.238, 18.968], [6.242, 3.406, 15.734], [6.177, 9.144, 22.63], [6.137, 7.398, 24.587], [6.376, 2.122, 20.466], [5.206, 7.412, 21.013], [6.132, 3.901, 24.585], [2.178, 5.653, 24.217], [2.239, 0.304, 20.398], [0.926, 2.146, 22.629], [7.489, 0.321, 20.478], [8.904, 3.896, 19.319], [6.177, 5.648, 22.629], [1.745, 8.464, 15.943], [0.927, 5.647, 22.631], [10.256, 3.845, 20.951], [4.996, 2.149, 18.944], [3.325, 0.404, 24.635], [8.898, 2.145, 22.821], [4.699, 5.043, 14.189], [0.887, 7.397, 24.592], [0.883, 0.402, 24.586], [6.822, 4.361, 18.388], [6.384, 5.456, 20.541], [7.51, 3.763, 20.915], [10.015, 0.397, 23.112], [3.331, 8.862, 16.379], [7.69, 8.777, 15.078], [4.341, 8.846, 15.034], [6.007, 7.262, 14.492], [2.497, 5.67, 18.853], [10.262, 1.293, 12.263], [0.238, 2.964, 15.26], [1.324, 5.583, 20.584], [8.282, 0.184, 17.099], [8.324, 10.316, 15.399], [3.241, 10.497, 17.088], [9.936, 7.275, 17.347], [3.683, 7.44, 17.28], [10.247, 2.142, 18.966], [6.29, 6.154, 16.372], [1.599, 1.039, 14.891], [9.925, 10.421, 14.98], [5.927, 4.61, 16.993], [7.419, 8.392, 19.323], [4.927, 3.43, 14.504], [9.377, 4.248, 17.281], [1.909, 8.338, 18.896], [10.036, 9.375, 19.041], [3.526, 2.594, 14.86], [2.479, 2.343, 18.938], [10.265, 4.446, 15.869]]}, "structure_after_r2SCAN": {"cell_angstrom": [10.5, 10.5, 30.0], "elements": "Si O O Si O O Si O O O O O O O O O O O Si Si O Si O O O O Si Si O O Si O O Si Si O Si O Si Si O O O O Si Si O O O O O O O Si Si O O O Si Si Si O O Si O O O Si O O O Si O Hf Hf O Hf O O O Hf O O Hf O O O O O O Hf Hf Hf O O O O Hf O Hf Hf O O Hf Hf O O Hf O Hf Hf O Hf O Hf O Hf O O O O O Hf O O Hf O O O Hf O O O O O O O O O O O Hf O Hf V O O La O O O V O V O O O O O La O V O V O O O O O V", "tags": "11011001011100100110111101100100010001010000011110010010001101101000101011122212211221222112121122221112122112222112111122112212112121122122111211111111111111111111111111", "positions_angstrom": [[5.252, 9.627, 11.083], [3.596, 6.87, 9.732], [6.627, 9.704, 5.5], [9.185, 2.454, 11.771], [7.74, 6.119, 12.427], [6.718, 4.893, 7.694], [4.509, 2.993, 8.407], [5.883, 2.927, 9.247], [7.6, 8.615, 7.792], [9.816, 3.036, 10.404], [5.314, 5.829, 11.408], [5.615, 0.187, 12.225], [5.556, 5.339, 5.356], [1.045, 4.351, 6.017], [4.057, 9.949, 10.039], [8.348, 3.036, 8.357], [1.243, 9.675, 5.631], [7.48, 4.623, 10.322], [1.139, 6.208, 11.231], [0.204, 8.68, 6.407], [4.734, 8.23, 11.807], [6.595, 1.394, 12.755], [2.07, 0.376, 12.728], [0.802, 7.47, 10.257], [4.457, 6.346, 7.476], [7.276, 1.0, 14.162], [4.021, 6.831, 11.281], [7.862, 9.688, 6.576], [9.864, 2.401, 6.32], [1.282, 4.81, 10.402], [4.021, 10.445, 8.516], [7.293, 3.114, 5.909], [2.915, 6.08, 5.383], [0.85, 3.293, 9.962], [3.371, 5.82, 8.539], [4.822, 3.277, 6.827], [7.117, 3.914, 8.937], [9.085, 8.847, 9.973], [1.555, 5.878, 6.273], [6.896, 5.938, 11.032], [3.652, 4.265, 8.956], [3.831, 10.454, 5.396], [1.917, 5.953, 7.854], [3.85, 1.557, 8.606], [6.113, 4.17, 6.355], [1.154, 0.808, 11.509], [6.57, 9.528, 10.151], [-0.08, 6.014, 12.28], [5.689, 2.73, 12.891], [1.891, 1.73, 6.249], [5.171, 9.845, 7.535], [1.718, 2.127, 10.689], [8.015, 0.734, 7.065], [0.844, 2.901, 6.753], [9.118, 5.338, 12.973], [9.223, 9.119, 5.899], [2.683, 10.059, 7.681], [0.941, 3.118, 8.367], [0.174, 8.852, 9.649], [7.61, 8.54, 9.418], [2.395, 0.167, 6.194], [2.596, 6.479, 11.989], [9.135, 5.504, 14.563], [8.362, 2.306, 6.886], [0.803, 10.145, 10.4], [4.749, 7.971, 5.477], [0.517, 7.113, 6.015], [4.431, 6.442, 5.862], [7.14, 7.084, 9.938], [0.293, 8.938, 8.014], [7.757, 1.707, 11.643], [5.069, 9.499, 5.936], [0.951, 5.348, 16.13], [8.59, 0.688, 18.936], [3.381, 7.487, 19.236], [3.272, 9.308, 22.605], [4.39, 7.559, 22.894], [5.754, 0.556, 24.366], [9.755, 7.74, 20.762], [3.271, 5.813, 22.605], [4.387, 0.558, 22.891], [1.891, 7.233, 20.733], [4.574, 5.901, 18.991], [7.053, 9.302, 23.994], [3.272, 2.31, 22.603], [7.782, 5.99, 19.498], [8.522, 5.805, 22.606], [5.799, 2.302, 22.408], [8.197, 0.552, 24.416], [9.002, 3.756, 12.706], [1.016, 7.09, 17.17], [1.804, 9.306, 23.998], [8.791, 7.62, 18.915], [2.948, 4.06, 24.418], [1.883, 4.248, 20.533], [4.596, 3.995, 20.693], [8.197, 4.051, 24.415], [4.387, 4.061, 22.891], [8.202, 7.554, 24.422], [7.05, 2.302, 23.992], [3.338, 0.75, 18.837], [4.262, 9.365, 18.938], [4.571, 0.654, 20.723], [1.802, 2.308, 23.993], [3.38, 4.093, 18.957], [0.506, 4.059, 24.367], [8.524, 9.302, 22.605], [0.587, 9.3, 20.276], [3.904, 4.416, 16.986], [9.641, 7.554, 22.897], [9.637, 4.053, 22.892], [0.553, 9.297, 22.414], [7.052, 5.803, 23.994], [9.9, 0.611, 20.764], [5.78, 9.42, 20.304], [2.954, 7.561, 24.424], [0.722, 2.297, 20.259], [-0.174, 5.891, 19.107], [7.431, 2.344, 18.796], [5.944, 3.435, 15.575], [5.8, 9.3, 22.41], [5.76, 7.554, 24.368], [6.0, 2.278, 20.252], [4.849, 7.568, 20.794], [5.756, 4.057, 24.366], [1.802, 5.809, 23.997], [1.863, 0.434, 20.177], [0.549, 2.302, 22.41], [7.11, 0.478, 20.347], [8.54, 4.016, 19.144], [5.8, 5.804, 22.409], [1.553, 8.508, 15.674], [0.55, 5.802, 22.412], [9.91, 4.003, 20.742], [4.619, 2.278, 18.72], [2.948, 0.56, 24.416], [8.521, 2.301, 22.602], [4.617, 5.146, 13.95], [0.51, 7.553, 24.373], [0.506, 0.558, 24.367], [6.375, 4.391, 18.242], [6.015, 5.601, 20.333], [7.146, 3.921, 20.724], [9.638, 0.553, 22.892], [3.121, 8.951, 16.179], [7.577, 8.881, 14.924], [4.197, 8.915, 14.894], [5.931, 7.368, 14.423], [2.125, 5.839, 18.662], [10.292, 1.379, 12.296], [0.01, 3.018, 15.192], [0.946, 5.741, 20.387], [8.007, 0.29, 16.961], [8.195, 10.42, 15.299], [2.937, 10.616, 16.836], [9.628, 7.405, 17.125], [3.46, 7.56, 17.108], [9.892, 2.27, 18.791], [6.056, 6.217, 16.269], [1.455, 1.145, 14.767], [9.812, 10.522, 14.949], [5.578, 4.666, 16.807], [7.084, 8.594, 19.113], [4.794, 3.518, 14.217], [9.033, 4.35, 17.137], [1.579, 8.496, 18.627], [9.711, 9.497, 18.83], [3.356, 2.723, 14.497], [2.11, 2.481, 18.724], [10.022, 4.497, 15.786]]}, "run_times": ["melt and quench of 2 cells with the learned potential PET-MAD, 64 runs (170 atoms): 3,049 to 9,246 s each on 4 vCPUs (AMD EPYC).", "r²SCAN relaxation, 128 runs (170 atoms): 120 to 1,245 s each on 16 vCPUs (AMD EPYC, Intel Xeon).", "HSE06 single point, 4 runs (170 atoms): 857 to 1,393 s each on 16 vCPUs (AMD EPYC, Intel Xeon)."]}